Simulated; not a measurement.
{"formula": "Mg2PtZn6", "space_group": "P-3m1", "property": "Bader charges", "method": {"name": "r²SCAN, with Bader's analysis of the density", "program": "our DFT code", "known_error": "In our tests on over 100 crystals, our DFT code's and VASP's mean charges of an element differed by 0.01 e in the median, and by about 0.3 e at most, in perchlorates, where our DFT code's match a calculation with all the electrons."}, "notes": ["A Bader charge is not an oxidation state: in a salt it's usually smaller, and in an alloy it also counts how the atoms share the space.", "Our own script averages the atoms' charges, and gives any maximum of the density on a bond between two like atoms of a non-metal or metalloid to those atoms.", "Electrons between the atoms, as in an electride, count as an atom's unless the density has a maximum there.", "The values leave out spin–orbit coupling."], "structure": {"cell": {"a": 5.108, "c": 6.419}, "sites": [["Mg", "2d", "1/3", "2/3", 0.0784], ["Pt", "1a", 0, 0, 0], ["Zn", "6i", 0.1703, 0.8297, 0.6692]], "relaxed_in": "r²SCAN", "starting_structure": "a calculated one from the Alexandria database"}, "values": {"mean_charges_e": {"Mg": 1.59, "Pt": -2.14, "Zn": -0.17}, "mean_basin_volumes_Å3": {"Mg": 6.6, "Pt": 30.1, "Zn": 17.0}}, "ground_state": {"method": "r²SCAN", "program": "our DFT code", "energy_above_hull_meV_per_atom": 77, "magnetic_order": "none"}, "run_times": {"this_property": ["Our DFT code, r²SCAN single point with Bader charges (9 atoms, 800 k-points): 45 s on 4 vCPUs (Intel Xeon)."]}}